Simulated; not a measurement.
{"formula": "AgCuF3", "space_group": "C2/m", "property": "magnetic ordering temperature, exchange couplings and magnons", "method": {"name": "r²SCAN+U (U = 3 eV on Cu) fit to collinear orders' energies, with a classical Monte Carlo", "program": "The DFT code and UppASD 6.0.2", "known_error": "Our tests had too few crystals with such spins to give its error."}, "notes": ["The couplings are from the energies of collinear orders, with the relaxed crystal held. 16 runs were made, in cells of up to 20 atoms. The k-meshes have 36 to 72 points.", "The Curie–Weiss temperature is much rougher than an ordering temperature, and can have the wrong sign where couplings compete.", "With the same couplings, quantum spins S would have mean-field and Curie–Weiss temperatures (S + 1)/S times as large as these classical ones.", "With a U the couplings and magnons may still be too strong. Classical spins order too low, which can hide that in the temperature.", "The remaining notes are on the crystal's structure and ground state.", "In our tests on five chlorides and bromides, the gap in r²SCAN with a U was up to 1.5 eV too narrow. We have tested no fluoride, whose gap may be several eV too narrow.", "r²SCAN+U can choose the wrong magnetic order, or give one to a crystal that really has none.", "Where Cu is beyond divalent, the gap and the moments can be false: r²SCAN with a U gave both to LaCuO₃, whose films are paramagnetic metals (Wang et al., arXiv:2504.07369, 2025)."], "caution": "Some of these results are doubtful; see the notes after them.", "structure": {"cell": {"a": 10.542, "b": 3.888, "c": 6.436, "beta": 103.32}, "sites": [["Ag", "4i", 0.1157, 0, 0.4177], ["Cu", "4i", 0.3716, 0, 0.0816], ["F", "4i", 0.1453, 0, 0.9287], ["F", "4i", 0.3462, 0, 0.361], ["F", "4i", 0.41, 0, 0.8081]], "relaxed_in": "r²SCAN+U (U = 3 eV on Cu)", "starting_structure": "a calculated one from the Alexandria database"}, "values": {"neel_temperature_K": null}, "ground_state": {"method": "r²SCAN+U", "program": "dft", "energy_above_hull_meV_per_atom": 15, "magnetic_order": "antiferromagnetic"}, "notes_on_the_results": {"notes": ["Without a U, this fit gave KCuF₃ five times its measured temperature, so with spins on Cu none of the figures below is given as a value.", "They are fitted to E = −Σ J e·e over pairs of unit vectors, so a positive J favours parallel spins. There are 7 couplings, out to 6.4 Å, which take in those of longer bonds. Of the couplings, 3 are too small to tell from none, and taken as none. The fit has no separate term for one bond within that reach, at 6.36 Å, so its coupling is either missing or taken in by others. The fit misses the energies by 0.07 meV per spin, where those energies span 27 meV per spin. The spins are Cu 1.0 μB, by the orders' net moments.", "The chief couplings in meV, each with the first atom's number of such neighbours and how their spins lie: Cu–Cu +0.16 (1 at 3.12 Å, parallel), −0.22 (2 at 3.20 Å, half opposed), −13.2 (2 at 3.89 Å, opposed), −0.19 (2 at 6.44 Å, opposed).", "All of one atom's couplings add up to: Cu +26.9 meV. In such a sum each counts as positive where it favours this order. In the model, parallel spins lie 27 meV per spin above this order, with the structure held.", "In the model this order is stable against every small turn, so no spiral, canting or other order lies lower.", "In a classical Monte Carlo (UppASD) it orders at 18 K, against 104 K in mean field. In one direction its order has next to no stiffness, since its layers or chains are hardly coupled or since couplings cancel, and a lone layer or chain of such spins never quite orders. So the Monte Carlo's figure is only an estimate: the temperature at which the order spreads across the finite sample that was simulated, or across one of its layers. Whether and where the real crystal orders would depend on its anisotropy and on quantum fluctuations, which are left out. The Curie–Weiss temperature is −105 K for these classical spins.", "Magnons, by UppASD's linear spin-wave theory without anisotropy: their band is 55 meV wide, and long waves travel at 31 km/s in the fastest direction. The long waves' speed in the slowest direction couldn't be settled.", "The remaining notes are on the crystal's structure and ground state.", "Another structure of this formula, one from the Materials Project in space group P-1, lies 15 meV per atom below the crystal."]}, "run_times": {"this_property": ["r²SCAN+U single point, 6 runs (20 atoms, spin-polarised): from 11 s (36 k-points) to 24 s (45 k-points) on 16 vCPUs, summing to 99 s.", "r²SCAN+U single point, 10 runs (spin-polarised): from 17 s (10 atoms, 72 k-points) to 41 s (20 atoms, 40 k-points) on 4 vCPUs (Intel Xeon), summing to 4.9 min.", "UppASD, classical Heisenberg Monte Carlo temperature scan with the model's ground state and spin waves (4 spins and 14 couplings per cell, supercells of some thousands of spins): 23 s on 16 vCPUs (AMD EPYC).", "Together these used 52 vCPU-minutes."]}}